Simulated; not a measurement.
{"formula": "Pb4MgTi2WO12", "space_group": "I4/mmm", "property": "effective masses", "method": {"name": "r²SCAN without spin–orbit coupling or phonons, as the bare bands' conductivity masses, averaged over each edge's carriers at 300 K", "program": "The DFT code and BoltzTraP2 26.3.1", "known_error": "In our tests against HSE06 with spin–orbit coupling, r²SCAN's mean masses were 8% off for the electrons of 12 semiconductors and 13% off for the holes of nine, which were mostly too light."}, "notes": ["A carrier's mass is the harmonic mean over directions.", "The distance to the next band is the least at one k-point, among the states within 0.1 eV of the edge.", "Spin–orbit coupling on its heavy atoms can change the masses markedly.", "Values are capped at 50 mₑ. A heavier mass is only rough, and the interpolation's noise can make it far too light.", "The calculated cell is nearly 2 copies of a smaller one. That folds the bands, so the next band can be the same one, brought from another wavevector.", "The remaining notes are on the crystal's structure and ground state.", "The gap in r²SCAN is typically 20 to 30% too narrow, by our tests."], "values": {"electron_mass_mₑ": 0.79, "electron_masses_by_direction_mₑ": {"in the ab plane": 0.53, "along c": "over 50"}, "electron_density_of_states_mass_mₑ": 1.9, "effective_density_of_conduction_states_at_300_K_per_cm3": 6.8e+19, "distance_to_the_next_conduction_band_eV": 0.2, "hole_mass_mₑ": 0.51, "hole_masses_by_direction_mₑ": {"in the ab plane": 0.54, "along c": 0.47}, "hole_density_of_states_mass_mₑ": 1.0, "effective_density_of_valence_states_at_300_K_per_cm3": 2.6e+19, "distance_to_the_next_valence_band_eV": 0.17}, "structure": {"cell": {"a": 5.598, "c": 15.931}, "sites": [["Pb", "8g", 0, 0.5, 0.1271], ["Mg", "2a", 0, 0, 0], ["Ti", "4e", 0, 0, 0.2433], ["W", "2b", 0, 0, 0.5], ["O", "4e", 0, 0, 0.1294], ["O", "4e", 0, 0, 0.3776], ["O", "8f", 0.25, 0.25, 0.25], ["O", "8h", 0.2595, 0.2595, 0]], "relaxed_in": "r²SCAN", "starting_structure": "a calculated one from the Materials Project"}, "ground_state": {"method": "r²SCAN", "program": "dft", "energy_above_hull_meV_per_atom": 26, "magnetic_order": "none"}, "notes_on_the_results": {"notes": ["Electrons: 0.53 mₑ in the ab plane and over 120 along c, with a harmonic mean of 0.79. Their density-of-states mass, with all bands and valleys, is 1.94 mₑ. At the edge's own wavevector, the next band lies 0.95 eV higher. Among the states within 0.1 eV of the edge, that vertical distance falls to about 0.20 eV."]}, "run_times": {"this_property": ["r²SCAN single point with band energies, 2 runs (20 atoms, 32 k-points): 10 s (bands at 1 k-point) and 24 s (bands at 30 k-points) on 4 vCPUs (Intel Xeon).", "r²SCAN single point with band energies, 5 runs (20 atoms, 32 k-points): from 14 s (bands at 253 k-points) to 47 s (bands at 320 k-points) on 16 vCPUs, summing to 2.2 min.", "BoltzTraP2, band interpolation and Boltzmann transport (20 atoms, 7 bands, 518 irreducible k-points): 15 s on 4 vCPUs (AMD EPYC).", "Together these used 39 vCPU-minutes."]}}